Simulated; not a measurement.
{"formula": "NiMnSnTe3", "space_group": "Cmcm", "property": "relaxed structure and formation energy", "method": {"name": "r²SCAN+rVV10", "program": "dft"}, "notes": ["The values with spin–orbit coupling rest on a further run, with no atom moved and the spins started along c. All the others leave it out.", "The hull is built from a list of measured and predicted phases of these elements, in the same method. Most of those were relaxed by a learned potential and then loosely by DFT, which in a few left the potential's cell as it was.", "In our tests the cohesive energies of 22 transition metals missed by 0.4 eV per atom on average, and a compound carries its elements' errors in proportion.", "The states at the Fermi level are averaged over about 0.1 eV.", "A label such as Te1 counts that element's sites, in the structure's order.", "Our list of phases has no other structure of this formula, so none was compared.", "r²SCAN+rVV10 can give a metal moments that are too large, or that the real one lacks, and can choose the wrong order."], "caution": "Some of these results are doubtful; see the notes after them.", "values": {"formation_energy_eV_per_atom": -0.279, "energy_above_hull_meV_per_atom": 93, "cohesive_energy_eV_per_atom": 3.5, "band_gap_eV": 0.0, "states_at_fermi_level_per_eV_per_atom": 0.35, "unenhanced_sommerfeld_coefficient_mJ_per_K2_per_mol_of_atoms": 0.82, "density_g_per_cm3": 6.94, "volume_Å3_per_atom": 24.53, "magnetic_order": "ferromagnetic", "kind_of_order_is_decided_in_this_method": true, "net_moment_μB_per_formula_unit": 3.78, "formation_energy_with_spin_orbit_eV_per_atom": -0.274, "band_gap_with_spin_orbit_eV": 0.0, "states_at_fermi_level_with_spin_orbit_per_eV_per_atom": 0.35, "dimensions_of_bonding": 3, "is_polar": false, "nearest_neighbours_Å": {"Ni–Te": 2.57, "Ni–Sn": 2.58, "Mn–Te": 2.73}, "neighbours": {"Ni": "4 Te (2 at 2.57 and 2 at 2.62 Å) and 2 Sn at 2.58 Å [NiTe₄, with angles of 91, 96 and 178°]", "Mn": "6 Te (2 at 2.73 and 4 at 2.74 Å) [MnTe₆ octahedron, angles 85 to 95°]", "Sn": "2 Ni at 2.58 Å (97° apart) and 2 Te at 3.21 Å [1 more Te at 3.46 Å]", "Te1": "2 Ni at 2.62 Å and 2 Mn at 2.73 Å", "Te2": "1 Ni at 2.57 Å, 2 Mn at 2.74 Å and 1 Sn at 3.21 Å"}, "shortest_distances_of_other_pairs_Å": {"Ni–Mn": 3.84, "Ni–Ni": 3.88, "Mn–Mn": 3.88, "Sn–Sn": 3.88}, "lowest_mixture_of_other_formulas": [{"formula": "MnTe", "space_group": "P4/nmm", "share_of_atoms": 0.333, "formation_energy_eV_per_atom": -0.568, "structure_is_from": "our own calculations"}, {"formula": "Ni2SnTe2", "space_group": "P6_3/mmc", "share_of_atoms": 0.278, "formation_energy_eV_per_atom": -0.285, "structure_is_by_analogy": true}, {"formula": "SnTe", "space_group": "Fm-3m", "share_of_atoms": 0.222, "formation_energy_eV_per_atom": -0.283, "structure_is_from": "the Materials Project"}, {"formula": "NiTe2", "space_group": "P-3m1", "share_of_atoms": 0.167, "formation_energy_eV_per_atom": -0.245, "structure_is_from": "the Materials Project"}], "energy_above_that_mixture_meV_per_atom": 93}, "structure": {"cell": {"a": 3.881, "b": 13.925, "c": 10.891}, "sites": [["Ni", "4c", 0, 0.3643, 0.25], ["Mn", "4a", 0, 0, 0], ["Sn", "4c", 0, 0.7419, 0.25], ["Te", "4c", 0, -0.0094, 0.25], ["Te", "8f", 0, 0.3613, 0.0137]], "relaxed_in": "r²SCAN+rVV10", "before_relaxation": {"source": "a calculated one from the Open Quantum Materials Database", "space_group": "Cmcm", "cell": {"a": 3.92, "b": 13.809, "c": 10.836}, "sites": [["Ni", "4c", 0, 0.4169, 0.25], ["Mn", "4a", 0, 0, 0], ["Sn", "4c", 0, 0.7826, 0.25], ["Te", "4c", 0, 0.0414, 0.25], ["Te", "8f", 0, 0.3635, 0.0235]]}}, "notes_on_the_results": {"notes": ["DFT reaches this structure both by itself and after a learned potential has taken the relaxation's first steps. No distortion of lower symmetry was looked for, except any that an order of spins or orbitals brings, so the crystal may be unstable against one.", "The crystal's relaxation moved far from the starting structure.", "Through its 4 Te, Ni shares edges with 4 Mn, and corners with 2 Ni (Ni–Te–Ni 96°). Through its 6 Te, Mn shares edges with 4 Ni and 2 Mn, and corners with 2 Mn (Mn–Te–Mn 174°). That count leaves out Sn.", "The crystal's strongest bonds, judged by their lengths, formed layers before its relaxation, and now form a three-dimensional network. A bond that joins them, Sn–Te, has shortened from 3.59 to 3.21 Å.", "The formation energy is relative to ferromagnetic fcc Ni, antiferromagnetic δ-Mn (lower in r²SCAN+rVV10 than its usual form), grey Sn and trigonal Te.", "The MnTe in the mixture lies 12 meV per atom below its usual form, which is in space group P6_3/mmc (COD 1537607)."], "on_the_method": {"known_error": "On compounds with a large volume per atom in our tests, it missed measured formation enthalpies by 0.06 eV per atom and volumes by 1.7% on average. Its competing phases and elements may have used any of our builds. Put on one zero, their energies agreed within 0.13 meV per atom in nine of ten, but about one magnetic run in fifty ended in another state."}}, "run_times": {"relaxation_and_ground_state": ["The learned potential PET-OMat, first guess at the structure, which DFT may not use (12 atoms): 17 s on 4 vCPUs (AMD EPYC).", "r²SCAN+rVV10 single point, 2 runs (12 atoms, 48 k-points, spin-polarised): 30 s each on 4 vCPUs (Intel Xeon).", "r²SCAN+rVV10 single point, 13 runs (spin-polarised): from 14 s (12 atoms, 160 k-points, light settings) to 1.8 min (48 atoms, 48 k-points, light settings) on 16 vCPUs, summing to 8.9 min.", "r²SCAN+rVV10 relaxation, 6 runs (spin-polarised): from 23 s (12 atoms, 81 k-points, 7 steps) to 81 s (24 atoms, 144 k-points, 5 steps) on 16 vCPUs, summing to 5.1 min.", "r²SCAN+rVV10 single point with band energies (12 atoms, 432 k-points, bands at 160 k-points, spin-polarised): 2.3 min on 16 vCPUs (Intel Xeon).", "r²SCAN+rVV10 single point with density of states (12 atoms, 96 k-points, 768-point k-mesh for the density of states, spin-polarised): 36 s on 16 vCPUs (Intel Xeon).", "r²SCAN+rVV10+SOC single point with density of states (12 atoms, 96 k-points, 768-point k-mesh for the density of states): 2.0 min on 16 vCPUs (Intel Xeon).", "Together these used 5.1 vCPU-hours."]}}